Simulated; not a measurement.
{"material": "amorphous B₄₆Si₂₆P₁₈Al₁₀ oxide", "family": "silicate glasses and oxynitrides", "design": {"base": "B", "second": "P", "second_percent": 18, "third": "Al", "third_percent": 10, "fourth": "Si", "fourth_percent": 26, "nitrogen": 0}, "nominal_atomic_percent": {"Al": 3.56, "B": 16.37, "O": 64.41, "P": 6.41, "Si": 9.25}, "method": "One cell of this glass, which learned potentials quenched from the melt and DFT then relaxed. One cell's values scatter about the glass's. Springs kept the hot anions from pairing. So fast a quench leaves more disorder than a real glass has, and the composition may really crystallise or unmix. VASP then calculated the cells in r²SCAN+rVV10 at one k-point, without spin. A cell counts as relaxed if no force is over 0.15 eV/Å. A learned potential proposes how the ions follow a strain or a field, and directions in which it slides are pinned. That can leave one cell's modulus a fifth too high. The moduli are Voigt's averages, an upper bound. Neighbours are counted within 1.32 times the cation's usual distance to its three nearest anions, and their means are over the cations. The mean bond length averages each kind of bond's median. The formation energy is from the elements' crystals and molecules, whose runs had their own cutoff and k-meshes, with no correction. The electrons' responses are plain r²SCAN's. The spectrum is of independent electrons on a finer mesh, with the empty bands raised by HSE06's shift. Tauc's line is fitted where α is 30,000 to 200,000 per cm, and no gap is given where it ends well below the cells' lowest transitions. The index is at 633 nm, from ε∞ in a finite field, with that spectrum's dispersion.", "check_against_measurements": {"summary": "Against measurements on dense films and bulk glasses of oxides and oxynitrides, this method's mean error, and its root-mean-square error in a change, were: density 1% low and 5% (45 cases); Young's modulus 18% low and 21% (29 cases); index 1% high and 3% (34 cases); dielectric constant κ 3% low and 37% (76 cases); Tauc gap 13% low and 23% (31 cases, and 1 with no value). Over amorphous materials of all sorts, they were 1% high and 2% for 50 bond lengths, and 1% high and 13% for 53 coordination numbers. No formation energy or thermal conductivity was compared.", "properties": {"density": {"bar": "met", "least_change_taken_as_resolved": "12%"}, "Young's modulus": {"bar": "missed, with an error in a change of 21% (23% among films), against a bar of 11% and 64% for predicting no change", "least_change_taken_as_resolved": "26%"}, "refractive index": {"bar": "missed, with an error in a change of 4.1% among films, against a bar of 3.5% and 19% for predicting no change", "least_change_taken_as_resolved": "7%"}, "dielectric constant κ": {"bar": "missed, with an error in a change of 37% (45% among films), against a bar of 15% and 90% for predicting no change", "least_change_taken_as_resolved": "57%"}, "Tauc gap": {"bar": "missed, with an error in a change of 23%, against a bar of 9% and 39% for predicting no change", "least_change_taken_as_resolved": "26%"}, "mean bond length": {"bar": "missed, with an error in a change of 2.7% among films, against a bar of 2% and 22% for predicting no change", "least_change_taken_as_resolved": "4%"}, "mean coordination number": {"bar": "missed, with an error in a change of 13% (15% among films), against a bar of 10% and 69% for predicting no change", "least_change_taken_as_resolved": "17%"}}}, "atoms_in_the_cell": {"Al": 4, "B": 16, "O": 63, "P": 6, "Si": 9}, "density_g_per_cm3": 2.305, "youngs_modulus_gpa": 41.027, "mean_coordination": 3.571, "mean_bond_length_angstrom": 1.525, "formation_energy_ev_per_atom": -2.662, "bulk_modulus_gpa": 19.928, "shear_modulus_gpa": 17.732, "failures": [], "structure_from_the_learned_potential": {"cubic_cell_side_angstrom": 10.747, "positions_angstrom": {"Al": [[7.718, 9.745, 0.947], [0.183, 6.312, 0.168], [2.698, 6.24, 9.239], [10.235, 6.615, 4.972]], "B": [[8.596, 6.568, 9.577], [10.716, 1.947, 4.706], [6.683, 0.118, 5.034], [6.205, 3.448, 0.971], [10.206, 9.212, 4.011], [1.305, 9.541, 7.395], [5.903, 9.643, 9.435], [3.955, 0.351, 1.764], [9.191, 2.737, 6.469], [1.104, 4.323, 1.77], [3.183, 3.532, 8.665], [10.018, 2.768, 2.397], [9.22, 1.786, 8.731], [8.088, 9.515, 3.485], [1.927, 0.527, 0.521], [3.224, 4.33, 2.983]], "O": [[3.834, 3.977, 4.208], [9.074, 2.797, 7.844], [7.494, 0.543, 6.246], [6.09, 4.787, 0.887], [3.023, 1.098, 1.156], [2.874, 10.239, 4.853], [4.641, 8.63, 3.762], [6.806, 1.304, 4.071], [2.539, 9.702, 7.922], [8.837, 5.652, 4.56], [9.218, 7.145, 8.5], [6.893, 0.454, 1.632], [6.262, 1.609, 8.181], [4.973, 7.252, 1.423], [3.922, 5.07, 2.136], [6.662, 9.239, 10.426], [7.157, 9.686, 4.454], [8.278, 3.354, 5.693], [4.025, 5.563, 10.229], [6.193, 4.227, 8.635], [2.968, 7.886, 9.87], [4.076, 9.765, 1.534], [2.056, 10.327, 10.329], [5.327, 10.711, 5.457], [9.907, 1.9, 9.864], [9.341, 10.174, 3.597], [6.256, 4.702, 4.647], [2.603, 7.733, 2.444], [9.208, 10.363, 0.332], [6.398, 2.862, 2.222], [4.748, 1.033, 2.691], [0.414, 8.637, 7.812], [9.854, 8.302, 4.911], [9.241, 1.896, 1.695], [2.695, 1.543, 6.431], [7.487, 5.595, 6.811], [2.928, 6.675, 7.439], [4.348, 6.125, 5.384], [10.14, 2.664, 3.74], [4.048, 2.633, 8.986], [2.344, 4.434, 8.578], [1.391, 5.237, 0.83], [0.938, 10.366, 6.347], [5.356, 6.682, 7.68], [4.302, 8.416, 6.273], [6.526, 9.885, 8.135], [10.268, 2.046, 5.993], [10.594, 3.791, 1.722], [1.09, 1.161, 4.46], [0.85, 6.463, 9.24], [0.736, 0.99, 0.933], [7.236, 6.402, 9.413], [4.729, 3.908, 6.548], [9.232, 6.148, 10.673], [0.381, 7.649, 1.317], [0.701, 9.094, 3.303], [0.094, 6.285, 6.578], [1.972, 3.882, 2.764], [4.587, 9.949, 9.464], [8.506, 0.586, 8.504], [6.091, 2.586, 10.646], [7.832, 8.789, 2.378], [0.716, 6.58, 3.612]], "P": [[1.074, 7.729, 2.662], [4.196, 6.959, 6.713], [1.982, 0.563, 5.621], [6.278, 1.359, 2.649], [7.182, 0.448, 7.718], [4.819, 4.559, 5.244]], "Si": [[5.681, 2.812, 9.096], [10.732, 7.088, 7.951], [4.127, 8.323, 2.265], [9.919, 1.01, 0.506], [3.058, 9.399, 9.444], [7.766, 4.851, 5.397], [4.341, 9.542, 5.054], [4.733, 5.719, 0.895], [6.6, 5.694, 8.136]]}}, "structure_relaxed_by_dft": {"cubic_cell_side_angstrom": 10.756, "positions_angstrom": {"Al": [[7.728, 9.76, 0.956], [0.186, 6.349, 0.167], [2.686, 6.235, 9.251], [10.231, 6.606, 4.967]], "B": [[8.594, 6.593, 9.592], [10.737, 1.957, 4.715], [6.701, 0.126, 5.044], [6.203, 3.441, 0.967], [10.241, 9.222, 4.022], [1.295, 9.532, 7.386], [5.915, 9.635, 9.437], [3.953, 0.342, 1.777], [9.195, 2.746, 6.473], [1.099, 4.339, 1.761], [3.178, 3.528, 8.662], [10.02, 2.784, 2.398], [9.221, 1.804, 8.745], [8.124, 9.533, 3.497], [1.937, 0.543, 0.512], [3.226, 4.336, 2.971]], "O": [[3.835, 4.006, 4.203], [9.077, 2.809, 7.848], [7.504, 0.56, 6.26], [6.099, 4.783, 0.884], [3.033, 1.103, 1.163], [2.888, 10.261, 4.869], [4.656, 8.645, 3.768], [6.808, 1.307, 4.076], [2.528, 9.68, 7.922], [8.829, 5.656, 4.554], [9.212, 7.152, 8.498], [6.898, 0.451, 1.642], [6.271, 1.599, 8.198], [4.98, 7.253, 1.432], [3.926, 5.06, 2.11], [6.676, 9.262, 10.44], [7.191, 9.708, 4.464], [8.273, 3.354, 5.693], [4.046, 5.581, 10.217], [6.19, 4.224, 8.629], [2.917, 7.885, 9.9], [4.047, 9.761, 1.541], [2.076, 10.371, 10.309], [5.348, 10.708, 5.473], [9.906, 1.918, 9.88], [9.385, 10.193, 3.61], [6.246, 4.696, 4.658], [2.619, 7.714, 2.484], [9.216, 10.378, 0.337], [6.38, 2.848, 2.223], [4.758, 1.003, 2.709], [0.395, 8.627, 7.784], [9.872, 8.298, 4.905], [9.246, 1.906, 1.694], [2.684, 1.536, 6.466], [7.488, 5.59, 6.815], [2.939, 6.677, 7.46], [4.347, 6.125, 5.403], [10.163, 2.657, 3.737], [4.049, 2.636, 8.989], [2.342, 4.436, 8.591], [1.386, 5.258, 0.819], [0.941, 10.369, 6.338], [5.367, 6.691, 7.679], [4.293, 8.414, 6.274], [6.548, 9.891, 8.137], [10.276, 2.055, 6.0], [10.588, 3.819, 1.726], [1.11, 1.172, 4.475], [0.836, 6.461, 9.236], [0.739, 0.995, 0.922], [7.233, 6.402, 9.422], [4.714, 3.903, 6.549], [9.238, 6.215, 10.701], [0.416, 7.673, 1.325], [0.737, 9.095, 3.325], [0.079, 6.268, 6.572], [1.969, 3.891, 2.753], [4.591, 9.899, 9.444], [8.513, 0.6, 8.512], [6.092, 2.582, 10.648], [7.873, 8.807, 2.385], [0.706, 6.583, 3.61]], "P": [[1.09, 7.732, 2.676], [4.2, 6.964, 6.727], [1.989, 0.565, 5.635], [6.278, 1.351, 2.657], [7.194, 0.448, 7.727], [4.81, 4.561, 5.252]], "Si": [[5.681, 2.81, 9.097], [10.726, 7.079, 7.945], [4.133, 8.323, 2.277], [9.928, 1.018, 0.508], [3.048, 9.391, 9.448], [7.759, 4.851, 5.397], [4.349, 9.55, 5.065], [4.749, 5.722, 0.884], [6.602, 5.694, 8.141]]}}, "run_times": ["melt and quench on the learned potential PET-MAD-S 1.6 (with VASP's single points, to correct its pressure), 6 runs (98 to 101 atoms): 5,558 to 10,065 s each on 4 vCPUs (AMD EPYC).", "r²SCAN+rVV10 relaxation in VASP, 6 runs (98 to 101 atoms): 299 to 1,452 s each on 16 vCPUs (AMD EPYC, Intel Xeon).", "r²SCAN response to a field in VASP, 4 runs (98 to 101 atoms): 1,039 to 1,450 s each on 16 vCPUs (AMD EPYC, Intel Xeon).", "r²SCAN response to a field in VASP (again, by damped steps, as the Born charges had missed their sum rule), 2 runs (98 to 99 atoms): 1,577 to 1,958 s each on 16 vCPUs (AMD EPYC).", "r²SCAN+rVV10 force constants in VASP, 4 runs (98 to 101 atoms): 504 to 958 s each on 16 vCPUs (AMD EPYC, Intel Xeon).", "r²SCAN+rVV10 elastic constants in VASP, 6 runs (98 to 101 atoms): 701 to 1,150 s each on 16 vCPUs (AMD EPYC, Intel Xeon).", "HSE06 levels in VASP, 4 runs (98 to 101 atoms): 95 to 309 s each on 16 vCPUs (AMD EPYC, Intel Xeon).", "r²SCAN optical spectrum in VASP, 4 runs (98 to 101 atoms): 323 to 621 s each on 16 vCPUs (AMD EPYC, Intel Xeon)."]}